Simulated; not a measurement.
{"formula": "TlHgO", "space_group": "C2/m", "property": "phonon spectrum", "method": {"name": "harmonic phonons by finite displacements in r²SCAN+rVV10", "program": "Our DFT code for the forces and phonopy 4.13 for the interpolation, with our own scripts for the force constants and sums", "known_error": "In our tests of r²SCAN, 11 of 136 crystals with a measured structure had an imaginary mode, and in 7 crystals whose lowest mode was at 20i to 73i cm⁻¹, VASP's lay within 9 cm⁻¹ of it."}, "notes": ["The force constants are from frozen waves at 6 distinct wavevectors, on a superlattice that is at least 7 Å across. One further wave was calculated apart, and the interpolation doesn't use it.", "The LO–TO splitting is from Born charges and ε∞ found by perturbation theory in our DFT code with r²SCAN.", "The optical frequencies at Γ are without the shift of the longitudinal modes.", "The dispersion's lines are in the reciprocal axes of the conventional cell, and run from Γ up to the wave that doubles the primitive cell. A point with * is interpolated, which is least sure for the lowest branches, and can make a real mode imaginary. At ζ = 0 the longitudinal modes have their shift for that direction. On a superlattice under 10 Å across, a low mode with * can be off by half or more, as one was in our test of HfVGe. Here the interpolation may well make the lowest modes too soft.", "Wavevectors q are in the reciprocal axes of the conventional cell.", "The vibrations are calculated without spin–orbit coupling, which can shift them with such heavy atoms."], "caution": "Some of these results are doubtful; see the notes after them.", "values": {"has_imaginary_modes": null, "highest_frequency_cm-1": 581, "optical_frequencies_at_gamma_cm-1": [39, 46, 46, 57, 67, 71, 100, 106, 185, 225, 246, 248, 252, 482, 540], "highest_longitudinal_frequency_at_gamma_cm-1": 580, "frequencies_at_zone_boundary_cm-1": {"q = (1, 0, 0)": [16, 22, 25, 32, 53, 54, 65, 65, 66, 77, 119, 183, 235, 239, 239, 285, 528, 534], "q = (0, 0, 1/2)": [21, 29, 29, 43, 50, 52, 64, 66, 66, 75, 119, 183, 233, 237, 242, 304, 525, 561], "q = (1, 0, 1/2)": [23, 28, 34, 39, 40, 46, 48, 65, 71, 105, 107, 185, 234, 240, 245, 273, 502, 575], "q = (1/2, 1/2, 0)": [28, 37, 40, 46, 57, 59, 68, 72, 72, 98, 108, 180, 236, 243, 292, 298, 491, 540], "q = (1/2, 1/2, 1/2)": [30, 36, 41, 43, 50, 60, 69, 71, 77, 99, 110, 180, 236, 244, 267, 273, 488, 525]}, "dispersion_cm-1": {"(ζ, 0, 0)": {"ζ = 0": [0, 0, 0, 40, 45, 46, 58, 67, 71, 101, 106, 185, 225, 246, 248, 282, 522, 540], "ζ = 1/4*": [5, 6, 16, 37, 45, 48, 58, 67, 72, 95, 110, 185, 226, 245, 247, 282, 523, 540], "ζ = 1/2*": [9, 12, 29, 32, 45, 51, 58, 66, 74, 86, 114, 184, 229, 243, 243, 283, 524, 538], "ζ = 3/4*": [13, 18, 28, 34, 49, 53, 59, 65, 75, 78, 118, 183, 232, 240, 241, 284, 527, 536], "ζ = 1": [16, 22, 25, 32, 53, 54, 65, 65, 66, 77, 119, 183, 235, 239, 239, 285, 528, 534]}, "(0, ζ, 0)": {"ζ = 0": [0, 0, 0, 40, 45, 46, 57, 67, 71, 100, 106, 185, 246, 248, 252, 275, 482, 540], "ζ = 1/4*": [6, 19, 30, 42, 51, 61, 63, 72, 77, 98, 100, 183, 240, 242, 277, 288, 482, 543], "ζ = 1/2*": [29, 33, 41, 50, 53, 63, 65, 71, 73, 97, 109, 180, 237, 243, 294, 296, 491, 540], "ζ = 3/4*": [15, 31, 39, 39, 53, 62, 63, 73, 75, 81, 113, 179, 225, 242, 284, 286, 511, 527], "ζ = 1": [16, 22, 25, 32, 53, 54, 65, 65, 66, 77, 119, 183, 235, 239, 239, 285, 528, 534]}, "(0, 0, ζ)": {"ζ = 0": [0, 0, 0, 40, 45, 46, 58, 67, 71, 101, 106, 185, 225, 246, 248, 273, 540, 559], "ζ = 1/8*": [8, 9, 19, 39, 44, 47, 58, 67, 71, 95, 111, 184, 227, 244, 245, 280, 538, 559], "ζ = 1/4*": [16, 16, 35, 37, 43, 49, 59, 65, 69, 88, 117, 183, 230, 238, 245, 292, 533, 560], "ζ = 3/8*": [21, 23, 33, 40, 50, 51, 60, 64, 67, 81, 119, 183, 234, 234, 243, 301, 527, 561], "ζ = 1/2": [21, 29, 29, 43, 50, 52, 64, 66, 66, 75, 119, 183, 233, 237, 242, 304, 525, 561]}}, "density_of_states": {"bin_width_cm-1": 40, "percent_of_modes": [16, 32, 11, 0, 6, 6, 11, 5, 0, 0, 0, 0, 5, 5, 1], "percent_imaginary": 1.4}, "mean_frequency_cm-1": null, "zero_point_energy_meV_per_atom": null, "vibrational_entropy_J_per_K_mol_atoms": null, "isochoric_heat_capacity_J_per_K_mol_atoms": null}, "structure": {"cell": {"a": 14.622, "b": 3.594, "c": 5.257, "beta": 91.54}, "sites": [["Tl", "4i", 0.1858, 0, 0.2461], ["Hg", "4i", 0.4355, 0, 0.3304], ["O", "4i", 0.3348, 0, 0.0532]], "relaxed_in": "r²SCAN+rVV10", "starting_structure": "a calculated one from the Open Quantum Materials Database"}, "ground_state": {"method": "r²SCAN+rVV10", "program": "our DFT code", "energy_above_hull_meV_per_atom": 33, "magnetic_order": "none"}, "notes_on_the_results": {"notes": ["It isn't settled whether any mode is imaginary. Although no mode is imaginary at the wavevectors that were calculated, the interpolation makes 1.4% of the modes between them imaginary, down to 27i cm⁻¹. Calculated directly at q = (3/4, 1/4, −1/4), where it gave 26i, the lowest mode is 25 cm⁻¹. At its other dips, calculated directly, the lowest mode is 16 cm⁻¹ at q = (1/2, 0, −1/4).", "The zone's boundary is listed only where a wave doubles the cell. The softest mode there has 79% of its kinetic energy on Tl and 15% on Hg, and moves the atoms mostly along b.", "The sums over the modes don't count as values, since they need every mode to be real, which is in doubt. With every imaginary mode, which is 1.4% of all, taken as a real one of the same size, the sums over the zone give a mean frequency of 160 cm⁻¹, a zero-point energy of 29.8 meV per atom, and at 298 K an entropy of 44.0 and a heat capacity of 23.0 J/(K·mol of atoms). The lowest gap in the spectrum runs from 121 to 178 cm⁻¹.", "The remaining notes are on the crystal's structure and ground state.", "At its size, the gap in r²SCAN+rVV10 is typically 20 to 40% too narrow, by our tests, and can be under half the real one."]}, "run_times": {"this_property": ["Our DFT code, r²SCAN+rVV10 single point, 2 runs (6 atoms): 30 s (384 k-points) and 45 s (448 k-points) on 4 vCPUs (Intel Xeon).", "Our DFT code, r²SCAN+rVV10 single point, 63 runs: from 10 s (6 atoms, 384 k-points) to 2.2 min (24 atoms, 112 k-points) on 16 vCPUs, summing to 41 min.", "Our DFT code, r²SCAN DFPT permittivity and Born charges with their ground state (6 atoms, 162 k-points, 675-point k-mesh for the density and further k-points of its own for the field's response): 34 s on 16 vCPUs (AMD EPYC).", "phonopy, phonon spectrum and thermal properties from given force constants (6 atoms): 2 s on 4 vCPUs (AMD EPYC).", "phonopy, phonon density of states from given force constants (6 atoms): 2 s on 4 vCPUs (AMD EPYC).", "phonopy, phonon dispersion from given force constants (6 atoms): 1 s on 4 vCPUs (AMD EPYC).", "Together these used 11 vCPU-hours."]}}